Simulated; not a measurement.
{"formula": "Nb4Mo3Cr", "space_group": "P4/mmm", "property": "magnetic moments under pressure", "method": {"name": "r²SCAN, from cells of slightly less and more volume with the shape and atoms relaxed, at 0 K", "program": "dft", "known_error": "In our tests of r²SCAN on three strongly magnetic metals, the net moment's fall with pressure was within 12% of the measured one in two of them, but three times too small in YFe₂, and in 29 crystals whose d ln m/d ln V was 1 or more, another meta-GGA found no magnetic order in half, and typically differed by a factor of two in the rest."}, "notes": ["The remaining notes are on the crystal's structure and ground state.", "r²SCAN puts the magnetic metals Cr, Fe and Co too low in energy beside many of their compounds, so one that has been made can seem unstable, most of all where that element is among its competing phases.", "r²SCAN can give a metal moments that are too large, or that the real one lacks, and can choose the wrong order."], "values": {"log_moment_slope_with_log_volume": 9.8, "hydrostatic_bulk_modulus_GPa": 199}, "structure": {"cell": {"a": 3.194, "c": 12.77}, "sites": [["Nb", "2g", 0, 0, 0.1269], ["Nb", "2g", 0, 0, 0.3793], ["Mo", "1c", 0.5, 0.5, 0], ["Mo", "2h", 0.5, 0.5, 0.2535], ["Cr", "1d", 0.5, 0.5, 0.5]], "relaxed_in": "r²SCAN", "starting_structure": "a calculated one from the Alexandria database"}, "ground_state": {"method": "r²SCAN", "program": "dft", "energy_above_hull_meV_per_atom": 68, "magnetic_order": "antiferromagnetic"}, "notes_on_the_results": {"notes": ["With 2% less and more volume (steps of 0.02 in ln V), and the shape and atoms relaxed, in the same magnetic order, the pressure changes by +4.19 and −3.78 GPa, which is a bulk modulus of 199 GPa. Each 1% of volume changes a by 0.35% and c by 0.30%.", "The integral of the spin density's size, which is 0.27 μB per atom, changes by −19.77% when squeezed and by +19.43% when stretched, so d ln m/d ln V is 9.80."]}, "run_times": {"this_property": ["r²SCAN relaxation in a fixed cell, 5 runs (16 atoms, 324 k-points, spin-polarised): from 31 s (3 steps) to 87 s (4 steps) on 16 vCPUs, summing to 5.0 min."]}}